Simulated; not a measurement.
{"formula": "Ba2TbO3Cl", "space_group": "P4/nmm", "property": "effective masses", "method": {"name": "r²SCAN without spin–orbit coupling or phonons, as the bare bands' conductivity masses, averaged over each edge's carriers at 300 K", "program": "Our DFT code and BoltzTraP2 26.3.1", "known_error": "We have no test with 4f electrons in the core, and in our tests against HSE06 with spin–orbit coupling, r²SCAN's mean masses were 8% off for the electrons of 12 semiconductors and 13% off for the holes of nine, which were mostly too light."}, "notes": ["A carrier's mass is the harmonic mean over directions.", "The distance to the next band is the least at one k-point, among the states within 0.1 eV of the edge.", "Real 4f levels, which are left out, can lie within the gap, and then take the place of a band edge.", "Values are capped at 50 mₑ. A heavier mass is only rough, and the interpolation's noise can make it far too light.", "The remaining notes are on the crystal's structure and ground state.", "Tb is calculated as trivalent, with its 4f electrons held in the core, so their moment and levels are left out. Its PAW file is pslibrary's, regenerated with an added f projector that was set by agreement with VASP.", "Tb's filled 4f level can really lie above the anions' bands, and narrow the gap greatly.", "The gap in r²SCAN is usually too narrow, unless a real 4f level lies inside it."], "values": {"electron_mass_mₑ": 0.78, "electron_masses_by_direction_mₑ": {"in the ab plane": 0.55, "along c": 4.9}, "electron_density_of_states_mass_mₑ": 0.89, "effective_density_of_conduction_states_at_300_K_per_cm3": 2.1e+19, "conduction_bottom_at": "Γ", "distance_to_the_next_conduction_band_eV": 0.47, "hole_mass_mₑ": 1.5, "hole_masses_by_direction_mₑ": {"in the ab plane": 1.0, "along c": "over 50"}, "hole_density_of_states_mass_mₑ": 3.6, "effective_density_of_valence_states_at_300_K_per_cm3": 1.7e+20, "valence_top_at": "Γ", "distance_to_the_next_valence_band_eV": 0.0}, "structure": {"origin_choice": 2, "cell": {"a": 4.418, "c": 14.848}, "sites": [["Ba", "2c", 0.25, 0.25, 0.095], ["Ba", "2c", 0.25, 0.25, 0.3531], ["Tb", "2c", 0.25, 0.25, 0.7819], ["O", "2c", 0.25, 0.25, 0.9275], ["O", "4f", 0.75, 0.25, 0.2422], ["Cl", "2c", 0.25, 0.25, 0.5754]], "relaxed_in": "r²SCAN", "starting_structure": "a guess, made by putting other elements into another crystal's structure, and relaxing or resizing it with learned potentials"}, "ground_state": {"method": "r²SCAN", "program": "our DFT code", "energy_above_hull_meV_per_atom": 0, "magnetic_order_without_4f_moments": "none"}, "notes_on_the_results": {"notes": ["Holes, whose edge lies at Γ: 1.00 mₑ in the ab plane and 100 along c, with a harmonic mean of 1.49. Their density-of-states mass, with all bands and valleys, is 3.64 mₑ. Two bands meet at the edge, to within 5 meV."]}, "run_times": {"this_property": ["Our DFT code, r²SCAN single point with band energies, 2 runs (14 atoms, 32 k-points): 8 s (bands at 1 k-point) and 11 s (bands at 30 k-points) on 4 vCPUs (Intel Xeon).", "Our DFT code, r²SCAN single point with band energies, 5 runs (14 atoms, 32 k-points): from 14 s (bands at 157 k-points) to 30 s (bands at 320 k-points) on 16 vCPUs (Intel Xeon), summing to 95 s.", "BoltzTraP2, band interpolation and Boltzmann transport (14 atoms, 6 bands, 323 irreducible k-points): 17 s on 4 vCPUs (AMD EPYC).", "Together these used 28 vCPU-minutes."]}}